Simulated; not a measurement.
{"formula": "Rb3AcNp2Te6", "space_group": "C2/m", "property": "Mössbauer parameters", "of": {"nucleus": "237Np"}, "method": {"name": "r²SCAN+rVV10", "program": "dft", "known_error": "In our tests its isomer shifts missed 6 measured ones by 6 mm/s on average, of a range of 92."}, "notes": ["The parameters are for atoms at rest. They are calculated with harder PAW data than usual. Velocities are for the γ ray of 59.54 keV. The coupling is eQVzz, for the ground level's tabulated quadrupole moment Q of +3886 mb (Stone, IAEA, INDC(NDS)-0833, 2021).", "The isomer shift is against NpAl₂, from the density at the nucleus by a straight line that is fitted to the measured shifts of 6 sites. So few sites, of which only one is in a metal, make the known error itself unsure. The one of Np(VI) was missed by 16 mm/s when it was left out of the fit. We haven't compared this nucleus's calculated couplings with measured ones.", "Spin–orbit coupling is left out, which can move the gradients at and beside Np and Te. In our tests it moved some heavy elements' by next to nothing, and Bi's in Bi₂Se₃ by over half.", "The gradients are those of the magnetic state, whose order, uneven filling of the orbitals or slight distortion can give a site a gradient or an asymmetry that the structure's symmetry forbids.", "The remaining notes are on the crystal's structure and ground state.", "A partly filled 5f shell has several states in r²SCAN, and a calculation can end in one that is up to 0.1 eV per atom above the lowest, with another gap and another ranking of the magnetic orders.", "The ground state's moments on neptunium are the spins alone, without the orbital moments that spin–orbit coupling brings. The real moments on neptunium, and their order, may be quite different, or they may vanish.", "Spin–orbit coupling, which is left out, splits the 5f bands of neptunium, and may change the band gap markedly.", "With moments on an open 5f shell, the gap in r²SCAN+rVV10 was typically one to two thirds of HSE06's in our tests, both without spin–orbit coupling, which may narrow them.", "r²SCAN+rVV10 can choose the wrong magnetic order, or give one to a crystal that really has none."], "caution": "The crystal's structure or ground state is in some doubt; see the notes after the results.", "values": {"sites": {"Np": {"isomer_shift_mm_per_s": 25, "quadrupole_coupling_mm_per_s": null}}}, "structure": {"cell": {"a": 8.119, "b": 14.094, "c": 8.865, "beta": 107.95}, "sites": [["Rb", "2a", 0, 0, 0], ["Rb", "4g", 0, 0.3369, 0], ["Ac", "2d", 0, 0.5, 0.5], ["Np", "4h", 0, 0.1673, 0.5], ["Te", "4i", 0.2234, 0, 0.7085], ["Te", "8j", 0.243, 0.3275, 0.7103]], "relaxed_in": "r²SCAN+rVV10", "starting_structure": "a calculated one from the Alexandria database"}, "ground_state": {"method": "r²SCAN+rVV10", "program": "dft", "energy_above_hull_meV_per_atom": 5, "magnetic_order": "ferromagnetic", "kind_of_order_is_decided_in_this_method": false}, "notes_on_the_results": {"notes": ["At Np the calculation gives a quadrupole coupling eQVzz of +9.61 mm/s, from Vzz = +4.91 at 56° to its shortest bond (to Te) and η = 0.15, with Vzz in 10²¹ V/m².", "No quadrupole coupling is given as a value, since the f shell may be partly filled, and this calculation can't be relied on for which of its orbitals are filled.", "No hyperfine field is given, since at Np it usually comes mostly from the 5f electrons' orbital moment, which needs spin–orbit coupling.", "The remaining notes are on the crystal's structure and ground state.", "The magnetic order is undecided, since the states that were compared may fill their orbitals differently.", "The gap depends on the magnetic order: on the k-points of the final runs in r²SCAN+rVV10, an order with opposed spins at +2.2 meV per Np has a gap about 0.3 eV wider than the given order's."]}, "run_times": {"this_property": ["r²SCAN+rVV10 single point with electric field gradients (12 atoms, 128 k-points, spin-polarised, 800 eV cutoff): 6.8 min on 16 vCPUs (Intel Xeon)."]}}